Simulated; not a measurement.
{"formula": "LuVO4", "space_group": "I4_1/amd", "property": "surface energy and band edges", "of": {"face": "(1 0 1)", "termination": "Lu, with 2 O at 0.35 Å beneath it as cut"}, "method": {"name": "r²SCAN on a slab, with HSE06 for the band edges that are marked so", "program": "dft", "known_error": "In our tests on ten faces, ionisation energies were on average 0.4 eV off in HSE06 and 0.8 in r²SCAN, and up to 1.1 and 1.7 too low (MgO), and seven faces' affinities 0.3 and 0.4 eV off on average, and up to 0.9 and 1.2; the surface energy is untested."}, "notes": ["The band edges are the crystal's own, and leave out the face's states in the gap.", "The cut breaks 18.2 Lu–O (2.25 to 2.41 Å) bonds per nm², for the two new faces together.", "The slab is bare and stoichiometric. A learned potential (PET-OMat) chose its cut and starting positions, from which r²SCAN relaxed it, with its middle held. A reconstruction may have been missed.", "The remaining notes are on the crystal's structure and ground state.", "In our tests on thirteen oxides of pentavalent V, the gap in r²SCAN was from 13% narrower than the measured one to 30% wider, and more often wider."], "structure": {"origin_choice": 2, "cell": {"a": 7.017, "c": 6.214}, "sites": [["Lu", "4a", 0, 0.75, 0.125], ["V", "4b", 0, 0.25, 0.375], ["O", "16h", 0, 0.0632, 0.1995]], "relaxed_in": "r²SCAN", "starting_structure": "a measured one from the Crystallography Open Database", "slab": {"atoms": 60, "thickness_A": 23.3, "surface_cell": {"a": 5.85, "b": 5.85, "gamma": 106.4}}}, "values": {"surface_energy_J_per_m2": 1.06, "ionisation_energy_eV": 6.35, "electron_affinity_eV": 3.03, "ionisation_energy_hse06_eV": 7.04, "electron_affinity_hse06_eV": 2.56, "gap_at_face_eV": 3.08, "filled_surface_states_above_valence_top_eV": 0.24, "tensile_surface_stress_averaged_over_directions_N_per_m": -0.1, "outer_atoms_move_out_from_slab_middle_A": {"Lu": -0.38}}, "ground_state": {"method": "r²SCAN", "program": "dft", "energy_above_hull_meV_per_atom": 0, "magnetic_order": "none"}, "run_times": {"this_property": ["The learned potential PET-OMat, first guess at the structure, which DFT may not use (12 atoms): 8 s on 4 vCPUs (Intel Xeon).", "The learned potential PET-OMat, screening and relaxations of candidate slabs, 3 runs (at most 128 atoms): from 58 s (1 face) to 8.3 min (13 faces) on 16 vCPUs (AMD EPYC), summing to 10 min.", "r²SCAN relaxation in a fixed cell, 6 runs (9 k-points, cell with vacuum): from 30 s (36 atoms, 5 steps) to 67 s (60 atoms, 5 steps) on 16 vCPUs, summing to 5.1 min.", "r²SCAN single point, 7 runs: from 5 s (12 atoms, 80 k-points) to 27 s (36 atoms, 12 k-points, cell with vacuum) on 4 vCPUs (AMD EPYC), summing to 1.8 min.", "r²SCAN single point, 5 runs (cell with vacuum): from 23 s (36 atoms, 16 k-points) to 80 s (60 atoms, 16 k-points) on 16 vCPUs, summing to 3.4 min.", "r²SCAN single point with band energies, 3 runs (60 atoms, cell with vacuum): from 46 s (12 k-points, bands at 16 k-points) to 85 s (16 k-points, bands at 38 k-points) on 16 vCPUs (AMD EPYC), summing to 3.3 min.", "r²SCAN single point with band energies, 2 runs (12 atoms, bands at 1 k-point): 3 s (32 k-points) and 3 s (45 k-points) on 4 vCPUs (AMD EPYC).", "HSE06 single point, 4 runs: from 17 s (12 atoms, 32 k-points) to 3.3 min (36 atoms, 9 k-points, cell with vacuum) on 16 vCPUs, summing to 9.5 min.", "Together these used 8.6 vCPU-hours.", "These runs were for 3 cuts of its faces together."]}}